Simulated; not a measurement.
{"formula": "Cu3MnS4", "space_group": "I-42m", "property": "surface energy and work function", "of": {"face": "(1 1 2)", "terminations": ["Cu3Mn, with 4 S at 0.75 Å beneath it as cut", "4 S, with Cu3Mn at 0.75 Å beneath it as cut"]}, "method": {"name": "r²SCAN on a slab", "program": "dft", "known_error": "In our r²SCAN tests on four faces of Fe and Ni, work functions were 0.25 to 1.0 eV too low, and Fe's mean surface energy matched measurement; other magnets' are untested."}, "notes": ["The slab was started in the crystal's magnetic order, and no other was tried at the face.", "The surface stress is rough: in our test on one face of a metal, it went from 0.8 to 1.9 N/m with the mesh and the thickness.", "The moments are sizes, for each element's outermost atoms, however deep those lie. Each is within a sphere whose radius is about 0.4 of its atom's shortest bond, so a change in that bond at the face changes the value by that alone.", "The cut breaks 6.3 Cu–S (2.26 to 2.27 Å) and 2.1 Mn–S (2.26 Å) bonds per nm², for the two new faces together.", "The slab's two sides differ, so its energy and stress are their means, and any pair of numbers is in the order of the terminations.", "The slab is bare and stoichiometric. A learned potential (PET-OMat) chose its cut and starting positions, from which r²SCAN relaxed it, with its middle held. A reconstruction may have been missed, and no other thickness was tried.", "The remaining notes are on the crystal's structure and ground state.", "Without a U, r²SCAN can turn an insulating sulfide or selenide with moments into a metal, as r²SCAN did GaV₄S₈ in our tests, though most such metals had no gap in HSE06 either.", "r²SCAN can give a metal moments that are too large, or that the real one lacks, and can choose the wrong order."], "caution": "Some of these results are doubtful; see the notes after them.", "values": {"mean_surface_energy_J_per_m2": 0.53, "work_function_eV": [5.7, 6.21], "mean_tensile_surface_stress_averaged_over_directions_N_per_m": -0.4, "outer_atoms_move_out_from_slab_middle_A": [{"Cu": -0.76, "Mn": -1.58}, {"S": {"least": -0.16, "greatest": -0.04}}], "moment_within_spheres_of_topmost_atoms_μB": [{"Mn": 3.5}, {"Mn": 2.58}], "their_moment_within_spheres_in_the_crystal_μB": [{"Mn": 3.37}, {"Mn": 3.37}]}, "structure": {"cell": {"a": 5.235, "c": 10.406}, "sites": [["Cu", "2a", 0, 0, 0], ["Cu", "4d", 0, 0.5, 0.25], ["Mn", "2b", 0, 0, 0.5], ["S", "8i", 0.2496, 0.2496, 0.3748]], "relaxed_in": "r²SCAN", "starting_structure": "a calculated one from the Alexandria database", "slab": {"atoms": 32, "thickness_A": 12.1, "surface_cell": {"a": 6.39, "b": 7.4, "gamma": 90.0}}}, "ground_state": {"method": "r²SCAN", "program": "dft", "energy_above_hull_meV_per_atom": 15, "magnetic_order": "ferrimagnetic"}, "notes_on_the_results": {"notes": ["Relaxing moves Mn atoms by up to 1.6 Å, so the values are of a face that has rearranged, and may no longer end as it was cut.", "Another cut of this face gives 0.57 J/m², as the mean of its two sides.", "The remaining notes are on the crystal's structure and ground state.", "Learned potentials relaxed some other structures of this formula and put them higher, and DFT didn't calculate them, so one may still be lower."]}, "run_times": {"this_property": ["The learned potential PET-OMat, first guess at the structure, which DFT may not use (8 atoms): 7 s on 4 vCPUs (AMD EPYC).", "The learned potential PET-OMat, screening and relaxations of candidate slabs, 3 runs (at most 96 atoms): from 42 s (1 face) to 6.1 min (13 faces) on 16 vCPUs (AMD EPYC), summing to 7.9 min.", "r²SCAN relaxation in a fixed cell, 5 runs (spin-polarised, cell with vacuum): from 25 s (16 atoms, 49 k-points, 7 steps) to 7.5 min (64 atoms, 18 k-points, 8 steps) on 16 vCPUs, summing to 20 min.", "r²SCAN single point, 10 runs (spin-polarised): from 23 s (16 atoms, 121 k-points, cell with vacuum) to 11 min (64 atoms, 36 k-points, cell with vacuum) on 16 vCPUs, summing to 39 min.", "Together these used 18 vCPU-hours.", "These runs were for 5 cuts of its faces together."]}}